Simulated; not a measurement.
{"formula": "PtAu2Sn8", "space_group": "C2/m", "property": "Mössbauer parameters", "of": {"nucleus": "119Sn"}, "method": {"name": "r²SCAN", "program": "dft", "known_error": "In our tests its isomer shifts missed 27 measured ones by 0.12 mm/s on average, and its splittings were typically a quarter off, and too large for tin(II)."}, "notes": ["The parameters are for atoms at rest. Velocities are for the γ ray of 23.87 keV. The splitting has the sign of eQVzz, for the excited level's tabulated quadrupole moment Q of −132 mb (Stone, IAEA, INDC(NDS)-0833, 2021). A site's number counts its element's sites in the structure's order.", "The isomer shift is against CaSnO₃ or SnO₂, from the density at the nucleus by a straight line that is fitted to the measured shifts of 27 sites. How well it ranks similar crystals hasn't been tested.", "Spin–orbit coupling is left out, which can move the gradients at and beside Pt, Au and Sn. In our tests it moved some heavy elements' by next to nothing, and Bi's in Bi₂Se₃ by over half.", "The remaining notes are on the crystal's structure and ground state.", "r²SCAN puts grey tin, the reference for Sn, about 0.1 eV per atom too far below white tin, the metal (against the real difference in Mehl et al., arXiv:2010.07168). So a metal's formation energy can be about 0.1 eV too high for each Sn atom, as our fit to measured intermetallics also finds, with a wide scatter. That changes its energy above the hull only where elemental Sn is a competing phase."], "structure": {"cell": {"a": 26.31, "b": 3.731, "c": 5.669, "beta": 94.86}, "sites": [["Pt", "2a", 0, 0, 0], ["Au", "4i", 0.3694, 0, 0.4443], ["Sn", "4i", 0.0931, 0, 0.2245], ["Sn", "4i", 0.1736, 0, 0.8839], ["Sn", "4i", 0.2786, 0, 0.6805], ["Sn", "4i", 0.4658, 0, 0.2844]], "relaxed_in": "r²SCAN", "starting_structure": "a calculated one from the Alexandria database"}, "values": {"sites": {"Sn1": {"isomer_shift_mm_per_s": 2.37, "quadrupole_splitting_mm_per_s": 1.35, "Vzz_1e21_V_per_m2": -15.6, "asymmetry": 0.52, "Vzz_axis": "towards a neighbouring Pt"}, "Sn2": {"isomer_shift_mm_per_s": 2.4, "quadrupole_splitting_mm_per_s": -0.65, "Vzz_1e21_V_per_m2": 7.28, "asymmetry": 0.69, "Vzz_axis": "along b"}, "Sn3": {"isomer_shift_mm_per_s": 2.55, "quadrupole_splitting_mm_per_s": -0.87, "Vzz_1e21_V_per_m2": 10.1, "asymmetry": 0.47, "Vzz_axis": "along b"}, "Sn4": {"isomer_shift_mm_per_s": 2.24, "quadrupole_splitting_mm_per_s": 0.6, "Vzz_1e21_V_per_m2": -7.17, "asymmetry": 0.22, "Vzz_axis": "at 45° to its shortest bond (to Pt)"}}, "mean_isomer_shift_mm_per_s": 2.39}, "ground_state": {"method": "r²SCAN", "program": "dft", "energy_above_hull_meV_per_atom": 62, "magnetic_order": "none"}, "notes_on_the_results": {"notes": ["At Sn4, a coarser mesh of k-points changes the quadrupole splitting by 0.03 mm/s.", "By Löwdin's projections, Sn1's valence shell holds 1.63 s and 2.48 p electrons, of which the p orbital along the axis of Vzz holds 0.93 electrons, and the two across it 0.78 each on average; Sn2's valence shell holds 1.60 s and 2.54 p electrons, of which the p orbital along the axis of Vzz holds 0.82 electrons, and the two across it 0.86 each on average; Sn3's valence shell holds 1.61 s and 2.43 p electrons, of which the p orbital along the axis of Vzz holds 0.72 electrons, and the two across it 0.86 each on average. These counts move charge from anions to cations, so they compare only between sites with like neighbours, and to about 0.03 electron. In our tests an imbalance of under 0.2 electron followed the gradient poorly. In a few test crystals an s electron was worth about +3.6 mm/s of shift, and a p electron −0.4."]}, "run_times": {"this_property": ["r²SCAN single point with electric field gradients, 2 runs (11 atoms): 11 s (405 k-points) and 21 s (720 k-points) on 16 vCPUs (AMD EPYC).", "r²SCAN single point (11 atoms, 405 k-points): 40 s on 16 vCPUs (Intel Xeon).", "Together these used 19 vCPU-minutes."]}}